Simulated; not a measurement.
{"formula": "ZnGa2Se2S2", "space_group": "P1", "property": "effective masses", "method": {"name": "r²SCAN without spin–orbit coupling or phonons, as the bare bands' conductivity masses, averaged over each edge's carriers at 300 K", "program": "The DFT code and BoltzTraP2 26.3.1", "known_error": "In our tests against HSE06 with spin–orbit coupling, r²SCAN's mean masses were 8% off for the electrons of 12 semiconductors and 13% off for the holes of nine, which were mostly too light."}, "notes": ["A carrier's mass is the harmonic mean over directions.", "The distance to the next band is the least at one k-point, among the states within 0.1 eV of the edge.", "The remaining notes are on the crystal's structure and ground state.", "The gap in r²SCAN is typically 20 to 30% too narrow, by our tests."], "structure": {"cell": {"a": 5.427, "b": 5.458, "c": 6.532, "alpha": 113.81, "beta": 114.32, "gamma": 90.05}, "sites": [["Zn", "1a", 0, 0, 0], ["Ga", "1a", 0.2604, 0.7597, 0.4988], ["Ga", "1a", 0.4989, 0.518, 0.9976], ["Se", "1a", 0.1065, 0.1421, 0.7287], ["Se", "1a", 0.8692, 0.3859, 0.269], ["S", "1a", 0.3841, 0.8827, 0.2522], ["S", "1a", 0.6221, 0.63, 0.745]], "relaxed_in": "r²SCAN", "starting_structure": "a calculated one from the Open Quantum Materials Database"}, "values": {"electron_mass_mₑ": 0.22, "electron_masses_by_direction_mₑ": {"at 17° from [01−1]": 0.2, "at 3° from a": 0.21, "at 22° from the normal to the ab plane": 0.26}, "electron_density_of_states_mass_mₑ": 0.21, "effective_density_of_conduction_states_at_300_K_per_cm3": 2.4e+18, "conduction_bottom_at": "Γ", "distance_to_the_next_conduction_band_eV": 0.93, "hole_mass_mₑ": 0.72, "hole_masses_by_direction_mₑ": {"at 19° from [01−1]": 0.31, "along a": 1.2, "at 18° from the normal to the ac plane": 7.0}, "hole_density_of_states_mass_mₑ": 1.6, "effective_density_of_valence_states_at_300_K_per_cm3": 5.1e+19, "valence_top_at": "Γ", "distance_to_the_next_valence_band_eV": 0.05}, "ground_state": {"method": "r²SCAN", "program": "dft", "energy_above_hull_meV_per_atom": 5, "magnetic_order": "none"}, "run_times": {"this_property": ["r²SCAN single point with band energies, 5 runs (7 atoms, 72 k-points): from 13 s (bands at 272 k-points) to 18 s (bands at 320 k-points) on 16 vCPUs (AMD EPYC), summing to 73 s.", "r²SCAN single point with band energies (7 atoms, 72 k-points, bands at 1 k-point): 10 s on 4 vCPUs (AMD EPYC).", "BoltzTraP2, band interpolation and Boltzmann transport (7 atoms, 4 bands, 740 irreducible k-points): 15 s on 4 vCPUs (AMD EPYC).", "Together these used 21 vCPU-minutes."]}}